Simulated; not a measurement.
{"formula": "Mg3In2Ga2", "space_group": "C2/m", "property": "orbital make-up of the electronic states", "method": {"name": "r²SCAN, with Löwdin's projections of the states", "program": "our DFT code", "known_error": "In our tests on 61 crystals, our DFT code and VASP agreed within 0.05 eV on a centre and 1 point on a share nine times in ten, but another choice of orbitals often changes a share by 10 to 60% of itself, and typically moves a centre by 0.1 eV, or by 0.3 for an early metal's d and 0.7 for a metal's p."}, "notes": ["Our DFT code projects the states on free atoms' orbitals, made orthogonal by Löwdin's method, and our own script averages over energy, so counts and shares are approximate.", "A shell's centre is the mean energy of the middle 80% of its filled states, over all its element's atoms, and its marks are the means around their 10% and 90% points. Its count includes its share of the bonds, so a formally empty shell has one too.", "Energies are from the Fermi level, and states are counted down to −17 eV. A shell may have gaps between its marks, so its centre is a mean and needn't be a level. Weight in a distant band can pull a mark far out, and the centre too.", "Densities of states are of both spins, and are converged to about 5%, except beside narrow peaks and in dips. Those at the Fermi level are averaged over about 0.1 eV, so beside a steep edge they take in its tail.", "The rest of the states lies in shells that aren't named, such as most elements' outer s, or in no orbital, as between the atoms. Most metals' empty p shells aren't projected on, so their neighbours' counts and shares take in part of that weight.", "These states are calculated without spin–orbit coupling, which would split In 5p."], "values": {"filled_shells": {"In 5s": {"electrons_per_atom": 1.4, "centre_eV": -4.9, "lower_mark_eV": -8.8, "upper_mark_eV": -1.1}, "In 5p": {"electrons_per_atom": 2.2, "centre_eV": -3.5, "lower_mark_eV": -7.9, "upper_mark_eV": -0.6}, "Ga 4s": {"electrons_per_atom": 1.5, "centre_eV": -5.82, "lower_mark_eV": -9.1, "upper_mark_eV": -1.5}, "Ga 4p": {"electrons_per_atom": 2.6, "centre_eV": -3.11, "lower_mark_eV": -7.1, "upper_mark_eV": -0.6}}, "states_at_the_fermi_level_per_eV_per_atom": 0.36, "mean_states_per_eV_per_atom_in_ranges_from_the_fermi_level": {"−1.5 to 0 eV": 0.36, "−0.3 to 0 eV": 0.35, "0 to 0.3 eV": 0.36, "0 to 1.5 eV": 0.41}, "shares_at_the_fermi_level_percent": {"Ga 4p": 32, "In 5p": 27, "In 5s": 10, "Ga 4s": 8, "the rest": 23}, "states_at_the_fermi_level_per_eV_per_atom_of_its_element": {"In 5s": 0.12, "In 5p": 0.33, "Ga 4s": 0.1, "Ga 4p": 0.4}}, "structure": {"cell": {"a": 13.518, "b": 3.177, "c": 7.306, "beta": 106.92}, "sites": [["Mg", "2a", 0, 0, 0], ["Mg", "4i", 0.2828, 0, 0.8347], ["In", "4i", 0.1111, 0, 0.4266], ["Ga", "4i", 0.4041, 0, 0.2341]], "relaxed_in": "r²SCAN", "starting_structure": "a calculated one from the Alexandria database"}, "ground_state": {"method": "r²SCAN", "program": "our DFT code", "energy_above_hull_meV_per_atom": 98, "magnetic_order": "none"}, "notes_on_the_results": {"notes": ["Within 1.5 eV of the Fermi level the density of states, per eV and atom and averaged over about 0.1 eV, is highest (0.46) at +1.45 eV. Within 1.5 eV of the Fermi level it is lowest (0.34) at −0.80 eV."]}, "run_times": {"this_property": ["Our DFT code, r²SCAN single point with density of states (7 atoms, 720 k-points, 4,410-point k-mesh for the density of states): 55 s on 16 vCPUs (AMD EPYC)."]}}